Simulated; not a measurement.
{"fragment": "WOCl", "formula": "WOCl", "face": "tetragonal WSi₂(112)", "about": "Part of a network of reactions for the thermal atomic layer deposition of WSi2 on itself. The slab was cut from the crystal at rev-vdW-DF2's lattice (a = 3.226, c = 7.858 Å), and is 8.4 Å thick, with its lowest 57% of atoms held and Si outermost. In rev-vdW-DF2 it had the lowest surface energy of 19 endings of 9 low-index faces that aren't polar, each in its smallest cell, at chemical potentials midway between those of the film's equilibria with its two neighbouring solids. In rev-vdW-DF2's tests of this slab with Cl, CO and an adatom, a finer k-mesh than the energies' moved an energy of adsorption by up to 0.005 eV (0.3%), a wider cell (where the site was the same) by 0.04 eV (2.4%), and more held layers by 0.09 eV (5.5%), where the percentages are of those energies' mean size. Its outer atoms shift off their symmetric places, in patterns that lie within 0.02 eV a cell of one another. The film is taken to be this form of the crystal, though it may grow in another, or be amorphous.", "method": "Plane-wave PAW DFT. rev-vdW-DF2 made the structures and vibrations, from starts that learned potentials proposed, and r²SCAN+rVV10, optB88-vdW and RPBE are single points on those structures. optB88-vdW is close kin to rev-vdW-DF2, so their agreement shows little, and RPBE has no dispersion, so it binds large fragments too weakly. A star marks what is adsorbed. Each fragment is alone in its cell on a clean face, where a film that grows is crowded and rough. Energies are electronic, with no zero-point energy unless they say so. The slab is W24Si60, with its lowest 48 atoms held, in a cell of 1.24 nm² by 25 Å, with a dipole correction. Its k-mesh is 2×2 shifted for structures and 3×3 for energies, which are extrapolated from a Gaussian smearing of 0.2 eV. Each energy had a search for lower electronic states. rev-vdW-DF2's also tested for a magnet, and the other methods have spin only where it found one. Free molecules and solids were relaxed in rev-vdW-DF2 too, in cells and meshes of their own, and each method has one cutoff for them and the slab. Atoms count as bonded within 1.22 times the sum of their covalent radii plus 0.1 Å, and hollows of different stacking aren't told apart. Wavenumbers are with the slab held still, so by the reduced mass the stretch of a bond to one of its atoms is too low, by up to about half where that atom is much the lighter.", "search": "The learned potential PET-MAD relaxed 112 starts, which were made by docking it at random sites. It then tried 64 changes to the lowest. Another learned potential relaxed 144 more starts. DFT relaxed 4 of the proposed structures.", "known_errors": ["Against 9 binding energies of H, O and small molecules on Ru, Rh and Ir, derived from measurements, the mean absolute error was 0.33 eV (29% of the mean size) in rev-vdW-DF2, 0.49 (43%) in r²SCAN+rVV10, 0.33 (29%) in optB88-vdW and 0.29 (25%) in RPBE. In rev-vdW-DF2, all of them were too strong. RPBE's error is mostly that of NH₃ and two alkanes, which it binds too weakly or not at all. In rev-vdW-DF2, 7 differences between them of over 0.2 eV (0.61 on average) were 25% off, and 100% had the right sign. So rev-vdW-DF2 missed our pass mark (0.2 eV and 25%, with differences under 50% off and 85% right in sign). Trends between faces are barely tested. No measured case had a halogen, a precursor or a large ligand, or was on Mo or a compound.", "In all 26 whole reactions that were checked against tabulated enthalpies (of metal halides, carbonyls and RuO₄), all four methods put the way from the gaseous precursor to the film too far uphill, by a mean 1.6 to 1.9 eV a molecule (47% to 57% of the mean size). Their spread doesn't show this error, and how it's shared among the steps is unknown.", "A random 75 early fragments were searched again, about three times as hard and from another seed. In rev-vdW-DF2 that found a state over 0.1 eV lower (3% of a mean formation energy) in 6 of them, by at most 0.8 eV. The larger ones among them had had about 50 to 65 starts on PET-MAD, where later ones have 112."], "first_starts_that_became_something_else_on_PET-MAD": {"WO* + Cl*": 11}, "adsorption_energy_eV": {"reaction": "WOCl(g) → WOCl*", "unpaired_electrons_in_the_gas": 3, "rev-vdW-DF2": -6.11, "r²SCAN+rVV10": -6.28, "optB88-vdW": -5.98, "RPBE": -4.98, "range": "1.30 eV, 22% of their mean size (0.30 eV without RPBE)", "signs": "agree"}, "formation_energy_eV": {"reaction": "W(solid) + HCl(g) + H2O(g) → WOCl* + 1.5 H2(g)", "rev-vdW-DF2": -2.04, "r²SCAN+rVV10": -2.22, "optB88-vdW": -2.2, "RPBE": -1.58, "range": "0.64 eV, 32% of their mean size (0.18 eV without RPBE)", "signs": "agree"}, "desorption": {"about": "Whole, by detailed balance with an ideal gas, assuming that every collision sticks with no barrier, on 15 sites a nm². It may react sooner. The adsorbate's atoms vibrate harmonically on a rigid slab, with imaginary modes and those under 50 cm⁻¹ raised to that, which understates the entropy of what is loosely bound.", "°C": [200, 300, 400], "rev-vdW-DF2_zero_point_change_on_adsorbing_eV": 0.04, "free_energy_of_adsorption_at_10_Pa_eV": {"rev-vdW-DF2": [-4.62, -4.32, -4.03], "r²SCAN+rVV10": [-4.79, -4.49, -4.19], "optB88-vdW": [-4.48, -4.19, -3.89], "RPBE": [-3.49, -3.19, -2.89]}, "log10_rate_constant_per_s": {"rev-vdW-DF2": [-45.5, -34.3, -26.5], "r²SCAN+rVV10": [-47.3, -35.8, -27.8], "optB88-vdW": [-44.0, -33.1, -25.5], "RPBE": [-33.4, -24.4, -18.0], "range": [13.9, 11.4, 9.8], "range_without_RPBE": [3.3, 2.7, 2.3]}}, "in_rev-vdW-DF2": {"bonded": "W to 5 Si and 2 W; O to 1 Si", "bonds_to_the_slab_Å": {"W1–Si(s)": [2.52, 2.56, 2.59, 2.65, 2.82], "W1–W(s)": [3.19, 3.34], "O3–Si(s)": [1.68]}, "own_bonds_Å": {"W1–Cl2": 2.3, "W1–O3": 1.95}, "bader_charge_e": -0.87, "bader_charges_e": {"W1": 0.98, "Cl2": -0.52, "O3": -1.33}, "work_function_eV": {"clean": 4.63, "with_it": 4.94}, "d_band_centre_of_the_bonded_atoms_when_clean_eV": -0.31, "largest_move_of_a_slab_atom_Å": 0.17, "wavenumbers_cm-1": "65 74 98 141 144 223 347 523 589", "poses_and_their_eV_above_it_on_the_structures_mesh": [["W to 5 Si and 2 W; O to 1 Si", 0.0], ["W to 5 Si and 2 W; Cl to 1 Si; O to 1 Si", 0.51]], "structure_Å": "W1 0.00 0.00 0.80; Cl2 -0.04 1.23 2.75; O3 0.61 -1.72 1.47; Si(s) -0.06 0.05 -1.79; W(s) 2.37 -0.71 -1.21; W(s) -0.85 2.51 -1.22; Si(s) 1.52 1.64 -0.35; Si(s) -1.67 -1.60 -0.50; Si(s) 1.04 -2.51 0.05; Si(s) -2.29 0.83 0.03"}, "run_times": ["a search for a fragment's poses with the learned potential PET-MAD (87 atoms): 555 s on 16 vCPUs (AMD EPYC).", "relaxations with a learned potential, and not DFT (87 atoms): 22 s on one shared H100.", "rev-vdW-DF2 relaxation of a slab, 5 runs (84 to 87 atoms): 26 to 228 s each on 16 vCPUs (AMD EPYC).", "rev-vdW-DF2 single point on a slab, with a search for lower electronic states, 3 runs (84 to 87 atoms): 16 to 206 s each on 16 vCPUs (AMD EPYC).", "r²SCAN+rVV10 single point on a slab, with a search for lower electronic states, 2 runs (84 to 87 atoms): 82 to 144 s each on 16 vCPUs (AMD EPYC).", "optB88-vdW single point on a slab, with a search for lower electronic states, 2 runs (84 to 87 atoms): 29 to 52 s each on 16 vCPUs (AMD EPYC).", "RPBE single point on a slab, with a search for lower electronic states, 2 runs (84 to 87 atoms): 19 to 41 s each on 16 vCPUs (AMD EPYC).", "rev-vdW-DF2 force constants of an adsorbate by finite differences in the DFT code (87 atoms): 312 s on 16 vCPUs (AMD EPYC)."]}